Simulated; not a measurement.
{"formula": "BaRhPt", "space_group": "Imma", "property": "plasma frequency and Fermi velocity", "method": {"name": "r²SCAN", "program": "The DFT code and BoltzTraP2 26.3.1", "known_error": "In our tests on 28 metals, its plasma frequencies missed the measured ones by 13% in the median and were mostly too high, most of all in the magnets Fe and FeSn, at 1.7 and 2.6 times the measured."}, "notes": ["BoltzTraP2 interpolated the bands from 677 irreducible k-points. The sums over the Fermi surface are at 300 K, without spin–orbit coupling. The plasma frequency is Drude's, unscreened. All electrons are taken to have one mean free path λ, which isn't calculated. Correlations that make electrons heavier are left out."], "structure": {"cell": {"a": 5.556, "b": 5.613, "c": 7.935}, "sites": [["Ba", "4e", 0, 0.25, 0.626], ["Rh", "4a", 0, 0, 0], ["Pt", "4c", 0.25, 0.25, 0.25]], "relaxed_in": "r²SCAN", "starting_structure": "a calculated one from the Alexandria database"}, "values": {"plasma_frequency_eV": 3.95, "rms_fermi_velocity_1e5_m_per_s": 5.04, "resistivity_times_mean_free_path_1e-16_ohm_m2": 16.8, "lowest_plasma_frequency_eV": 3.8, "highest_plasma_frequency_eV": 4.22, "resistivity_times_mean_free_path_along_best_axis_1e-16_ohm_m2": 15.4, "resistivity_times_mean_free_path_along_worst_axis_1e-16_ohm_m2": 17.8}, "ground_state": {"method": "r²SCAN", "program": "dft", "energy_above_hull_meV_per_atom": 32, "magnetic_order": "none"}, "notes_on_the_results": {"notes": ["The plasma frequency is 4.22 eV along b, 3.81 along a and 3.80 along c, with a root mean square of 3.95. On their own k-mesh, these sums have 0.48 states per eV and atom at the Fermi level.", "The resistivity times λ is 15.4 × 10⁻¹⁶ Ω m² along b, 17.3 along c and 17.8 along a, with a harmonic mean of 16.8."]}, "run_times": {"this_property": ["r²SCAN single point with band energies (6 atoms, 7×7×7 k-mesh, bands at 102 k-points): 25 s on 4 vCPUs (Intel Xeon).", "r²SCAN single point with band energies, 4 runs (6 atoms, 7×7×7 k-mesh): from 8 s (bands at 320 k-points) to 12 s (bands at 280 k-points) on 16 vCPUs, summing to 37 s.", "BoltzTraP2, band interpolation and Boltzmann transport, 3 runs (6 atoms, 5 bands): from 7 s (102 irreducible k-points) to 7 s (677 irreducible k-points) on 4 vCPUs (AMD EPYC), summing to 21 s.", "Together these used 13 vCPU-minutes."]}}